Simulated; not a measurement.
{"formula": "Sc7BCl12", "space_group": "R3", "property": "a calculation that gave no result", "of": {"calculation": "a fit to the energies of spin orders", "settings": {"transition": "Néel"}}, "method": {"name": "a fit to the energies of spin orders, for the crystal as relaxed in r²SCAN", "program": "The DFT code for the ground state"}, "notes": ["The remaining notes are on the crystal's structure and ground state.", "r²SCAN can choose the wrong magnetic order, or give one to a crystal that really has none."], "caution": "The crystal's structure or ground state is in some doubt; see the notes after the results.", "structure": {"cell": {"a": 13.091, "c": 8.915}, "sites": [["Sc", "3a", 0, 0, 0], ["Sc", "9b", 0.0445, 0.164, 0.3705], ["Sc", "9b", 0.1608, 0.1173, 0.6695], ["B", "3a", 0, 0, 0.5155], ["Cl", "9b", 0.0243, 0.5869, 0.1785], ["Cl", "9b", 0.0512, 0.1839, 0.8521], ["Cl", "9b", 0.1063, 0.3575, 0.1896], ["Cl", "9b", 0.1734, 0.1251, 0.1809]], "relaxed_in": "r²SCAN", "starting_structure": "a measured one from the Crystallography Open Database"}, "ground_state": {"method": "r²SCAN", "program": "dft", "energy_above_hull_meV_per_atom": 0, "magnetic_order": "antiferromagnetic"}, "notes_on_the_results": {"notes": ["The calculation in r²SCAN gave no ordering temperature. The couplings were to be fitted to the energies of collinear orders. 7 runs were made, in cells of up to 80 atoms, of which 4 are left out, for moments that changed their sizes or directions. The k-meshes have 12 to 27 points. That leaves too few to fix the couplings, so there are no values. Spins that turn over or change size with their order don't follow a Heisenberg model.", "The remaining notes are on the crystal's structure and ground state.", "The crystal's relaxation began in space group R-3 with 20 atoms in the primitive cell, and didn't keep that symmetry.", "Without a U, the gap in r²SCAN of a compound with moments on an open d shell can be several times too narrow."]}, "run_times": {"this_calculation": ["r²SCAN single point, 7 runs (spin-polarised): from 26 s (40 atoms, 3×3×3 k-mesh) to 6.3 min (80 atoms, 18 k-points) on 16 vCPUs, summing to 16 min."]}}